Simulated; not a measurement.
{"film": "amorphous Ga₂O₃", "defect": "one added H", "method": "Plane-wave PAW DFT in VASP 6.6.1, with the potentials In_d, Ga_d_GW, Zn, O and H, at 450 eV, in a periodic amorphous cell of about 72 metal atoms, made self-consistent at the one k-point (¼, ¼, ¼). Each run begins with a rough one in PBEsol, which in a charged cell gives a BRMIX warning, as it starts from neutral atoms. Every run is a single point at a structure that r²SCAN relaxed in our DFT code, in a cell that a learned potential had quenched. A defect's structure is a minimum from a search about one site. It needn't be the lowest there, nor its charge the stable one. The cell has one defect for about 100 O, and a uniform background cancels any charge. Its O are matched to the perfect film's by the least movement, which also names any vacant site, and a distance from the defect is from the nearest of that site and its H. r²SCAN and LAK are meta-GGAs, and HSE06 is a screened hybrid. A shift is a core electron's binding energy, as XPS sees it, less its element's mean in the perfect cell. An initial-state shift has no hole, and is that of the depth of r²SCAN's 1s level, for the metals too. A shift with the hole comes from the cost in total energy of taking an electron from one atom's O 1s, In 3d, Ga 2p or Zn 2p shell and out of the cell, while the valence electrons relax, without spin, and the atoms and the other core electrons are held. That cost less the 1s level's depth is set against its mean over eight O, or two atoms of that metal, drawn at random from the perfect cell, and the difference is added to the initial-state shift. A defect's cell is aligned with the perfect one on the levels of the half of the atoms that lie furthest from the defect. The atoms described are any hydroxyl's O, the nearest metal to any H on metal and, where electrons are trapped, the nearby metal or pair of metals whose spheres gain most s electrons in r²SCAN. Beside an H, those must also match the metals that hold the electrons in our DFT code. If that leaves no O or no metal, the most changed one is added, which is that within 4 Å whose 1s level the defect moves most, up or down. In, Ga and Zn count as bonded to O within 2.65, 2.35 and 2.5 Å, and to H within 2.45, 2.2 and 2.25, and H to O within 1.3.", "film's_making": "The film is modelled by 8 cubic, periodic and stoichiometric cells of 180 atoms, with no surface and no hydrogen of their own. A learned potential cooled each from a melt, at 10 K/ps from 1,900 to 700 K, at no pressure. r²SCAN relaxed the cells to zero pressure, though a cube keeps a shear stress of about 1 GPa, and aged them: it put a vacancy (neutral, and +2) or a proton at each O, or a hydride beside each metal atom, relaxed, undid that and relaxed again, and kept any form that was over 0.04 eV lower with no O–O or metal–metal bond. A wider search can still find lower ones. A sputtered or ALD film isn't made so, and its structure may differ.", "known_errors": "An initial-state shift can have the wrong sign beside a defect: in our first 450 or so defects, r²SCAN's hole added 0.4 to 1.0 eV at a hydroxyl, and took 0.3 to 1.0 eV from a metal with trapped electrons, 0.2 ± 0.1 from a hydride's metal and 0.1 ± 0.2 from an O beside a vacancy. Beside a charged defect that was alone, with no free carriers, the shifts would be roughly 0.2 eV higher for each positive charge and lower for each negative one, which can be 100% of them, and that isn't added. The few drawn atoms leave the zero of the shifts with a hole unsure by about 0.04 eV, or 8% of a shift of 0.5 eV. In five defects' cells, a cutoff of 600 eV or four k-points moved r²SCAN's shifts by at most 0.01 eV, or 2% of their mean size. Between gases, such shifts were within about 5% of those of PySCF with all electrons, though each metal had only two or three gases. No larger cell was tried, and no second code has repeated a film.", "lab_check": "Against hydroxyls' measured O 1s shifts in eight crystalline hydroxides and oxyhydroxides, r²SCAN's were 14% (0.16 eV) off on average, mostly too small, which passes our bar of 25%. LAK's and HSE06's were 12% off. In amorphous InGaZnO₄, ZnGa₂O₄ and ZnAl₂O₄, seven separations of O 1s from a metal's line, less the same in that metal's own oxide, were 92% (0.23 eV) off in r²SCAN, which misses that bar, though the sources themselves scatter by 0.1 to 0.3 eV. The shifts of metal–metal bonds in GaSe and InSe had the right sign and were 33% too small, but are too few for a test. No shift at a vacancy or a hydride was checked.", "series": "XPS shifts: added H atoms in amorphous Ga₂O₃", "cell": {"name": "cell 2, site 154", "atoms_with_no_defect": "Ga72 O108", "side_Å": 12.88, "film's_density_g/cm³": 5.26}, "charge": "+1", "hydrogen_is": "a hydroxyl", "atoms_within_4_Å_of_the_defect_or_described_below,_by_their_numbers_in_this_cell,_xyz_in_Å": "H 180: 0.00 0.00 0.00; O 154: -0.93 0.06 0.27; Ga 16: -1.83 1.29 -0.97; Ga 46: -1.14 -0.07 2.19; O 98: 0.27 1.26 2.42; O 138: 2.44 -0.24 -1.26; O 162: 1.90 2.05 0.08; O 125: -0.82 0.97 -2.54; O 155: -0.81 2.72 -0.18; Ga 37: 0.29 2.69 1.29; O 111: 0.28 -1.19 2.95; Ga 27: 2.27 1.66 -1.73; O 120: -3.19 -0.24 -1.06; Ga 56: 1.57 0.16 3.00; O 92: -2.42 -1.47 1.94; Ga 51: 3.51 -0.44 0.21; O 83: 0.72 -1.53 -3.21; Ga 70: -0.90 -0.60 -3.49; O 99: 3.04 -0.35 2.03; O 105: 1.75 -3.28 -0.72; Ga 61: -3.58 -1.17 0.52; O 100: -2.49 1.01 2.91", "atoms": [{"line": "O 1s of atom 154", "is": "a hydroxyl's O", "neighbours_(and_how_many_O_each_metal_has)": "Ga at 1.94 Å (5 O), Ga at 1.97 Å (5 O); H at 0.968 Å", "from_the_defect_Å": 0.97, "in_the_perfect_film": "Ga at 1.85 Å (5 O), Ga at 1.85 Å (5 O), Ga at 1.96 Å (5 O)", "moved_from_there_Å": 0.62, "initial-state_shift_in_r²SCAN_eV": 0.94, "of_which_the_change_from_the_perfect_film_eV": 1.39, "shift_with_the_hole_eV": {"r²SCAN": 1.75, "LAK": 1.85, "HSE06": 1.76}}, {"line": "Ga 2p of atom 46", "is": "the most changed metal within 4 Å", "neighbours": "O at 1.88, 1.91, 1.94, 1.95 and 1.96 Å; nearest metal Ga at 2.83 Å", "from_the_defect_Å": 2.47, "in_the_perfect_film": "O at 1.85, 1.89, 1.92, 1.92 and 2.02 Å; nearest metal Ga at 2.83 Å", "moved_from_there_Å": 0.08, "initial-state_shift_in_r²SCAN_eV": 0.33, "of_which_the_change_from_the_perfect_film_eV": 0.47, "shift_with_the_hole_eV": {"r²SCAN": 0.37, "LAK": 0.38, "HSE06": 0.39}}], "other_atoms_within_4_Å": {"columns": "the atom (and its neighbours), its distance from the defect in Å, its initial-state shift in r²SCAN, and the change in that from the perfect film, in eV", "rows": ["Ga 16 (5 O) 2.44 0.36 0.45", "O 98 (Ga3) 2.74 0.28 0.02", "O 138 (Ga3) 2.75 0.00 0.13", "O 162 (Ga3) 2.79 -0.31 0.05", "O 125 (Ga3) 2.84 0.30 0.08", "O 155 (Ga3) 2.85 0.05 0.07", "Ga 37 (5 O) 2.99 -0.17 0.03", "O 111 (Ga3) 3.19 0.49 0.25", "Ga 27 (5 O) 3.31 -0.14 0.06", "O 120 (Ga4) 3.37 0.34 0.52", "Ga 56 (4 O) 3.39 0.31 0.12", "O 92 (Ga3) 3.43 0.44 0.60", "Ga 51 (4 O) 3.54 0.39 0.14", "O 83 (Ga3, was Ga4) 3.63 0.48 -0.06", "Ga 70 (4 O) 3.65 0.22 0.01", "O 99 (Ga3) 3.68 0.72 0.03", "O 105 (Ga3) 3.78 0.18 -0.04", "Ga 61 (5 O) 3.80 0.21 0.38", "O 100 (Ga3) 3.96 -0.28 0.12"]}, "initial-state_shifts_in_r²SCAN_of_the_cell's_107_O_other_than_a_hydroxyl's": {"mean_change_from_the_perfect_film_of_the_12_within_4_Å_eV": 0.15, "greatest_eV": {"here": 0.83, "at_the_same_sites_in_the_perfect_film": 0.86}, "number_over_+0.8_eV": {"here": 2, "at_the_same_sites_in_the_perfect_film": 2}}, "rough_addition_to_the_shifts_beside_the_defect_if_it_were_alone,_with_no_background_or_free_carriers,_as_a_point_charge_in_the_film's_calculated_static_permittivity_eV": 0.23, "mean_seconds_for_one_hole_on_16_vCPUs,_with_the_last_two_starting_from_r²SCAN's_orbitals": {"the start in PBEsol": 188, "r²SCAN": 280, "LAK": 314, "HSE06": 2213}, "run_times": ["r²SCAN ground state, with core levels and field gradients, in VASP, 2 runs (180 to 181 atoms): 594 to 688 s each on 16 vCPUs (AMD EPYC).", "single points with a core hole in r²SCAN, then LAK, then HSE06, in VASP, 2 runs (181 atoms): 2,890 to 3,105 s each on 16 vCPUs (AMD EPYC, Intel Xeon).", "LAK ground state, with core levels and field gradients, in VASP (181 atoms): 646 s on 16 vCPUs (AMD EPYC).", "HSE06 ground state, with core levels and field gradients, in VASP (181 atoms): 3,597 s on 16 vCPUs (AMD EPYC)."]}